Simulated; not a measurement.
{"formula": "CaAl2SiN4", "space_group": "Pmn2_1", "property": "band gap", "method": {"name": "HSE06, without phonons or spin–orbit coupling, but for the values that name the coupling", "program": "dft", "known_error": "In our tests on crystals other than halides to which it gave 4 to 6 eV, HSE06 missed 14 measured band gaps by 0.4 eV on average, nearly always too narrow, and 28 edges of absorption by as much, either way."}, "notes": ["HSE06's band edges were sought on its k-mesh, at points where the ground state's bands lie at or near their edges, and where its own levels pointed to a narrower gap. So a place that symmetry doesn't fix is usually taken from those bands, and is only rough.", "Coordinates of k are in the reciprocal axes of the conventional cell."], "values": {"band_gap_eV": 4.54, "gap_type": "indirect", "valence_top_at": "near k = (0, 0.5, 0.17)", "conduction_bottom_at": "Γ", "least_direct_gap_eV": 4.65, "least_direct_gap_at": "Γ", "band_gap_with_spin_orbit_eV": 4.54}, "structure": {"cell": {"a": 6.695, "b": 5.359, "c": 5.097}, "sites": [["Ca", "2a", 0, 0.17, 0], ["Al", "4b", 0.2487, 0.3364, 0.4801], ["Si", "2a", 0, 0.8059, 0.4777], ["N", "2a", 0, 0.1369, 0.5259], ["N", "2a", 0, 0.7546, 0.1369], ["N", "4b", 0.2034, 0.656, 0.6167]], "relaxed_in": "r²SCAN", "starting_structure": "a calculated one from the Alexandria database"}, "ground_state": {"method": "r²SCAN", "program": "dft", "energy_above_hull_meV_per_atom": 91, "band_gap_eV": 3.76, "magnetic_order": "none"}, "notes_on_the_results": {"notes": ["Spin–orbit coupling doesn't change the gap in r²SCAN on this structure, and so is taken not to change HSE06's."]}, "run_times": {"this_property": ["HSE06 single point with band energies (16 atoms, 36 k-points, bands at 7 k-points): 16 s on 16 vCPUs (Intel Xeon).", "r²SCAN+SOC single point with band energies (16 atoms, 54 k-points, with a search for the band edges over many further k-points): 30 s on 16 vCPUs (AMD EPYC).", "Together these used 12 vCPU-minutes.", "Of these, the runs added for a study of the band edges with spin–orbit coupling (methods run: r²SCAN+SOC) used 8.0 vCPU-minutes.", "A calculation may also rest on runs that weren't added for it."]}}